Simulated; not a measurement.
{"film": "amorphous InGaZnO₄ (cooled at 3 K/ps)", "defect": "one added H", "method": "Plane-wave PAW DFT in VASP 6.6.1, with the potentials In_d, Ga_d_GW, Zn, O and H, at 450 eV, in a periodic amorphous cell of about 72 metal atoms, made self-consistent at the one k-point (¼, ¼, ¼). Each run begins with a rough one in PBEsol, which in a charged cell gives a BRMIX warning, as it starts from neutral atoms. Every run is a single point at a structure that r²SCAN relaxed in our DFT code, in a cell that a learned potential had quenched. A defect's structure is a minimum from a search about one site. It needn't be the lowest there, nor its charge the stable one. The cell has one defect for about 100 O, and a uniform background cancels any charge. Its O are matched to the perfect film's by the least movement, which also names any vacant site, and a distance from the defect is from the nearest of that site and its H. r²SCAN and LAK are meta-GGAs, and HSE06 is a screened hybrid. A shift is a core electron's binding energy, as XPS sees it, less its element's mean in the perfect cell. An initial-state shift has no hole, and is that of the depth of r²SCAN's 1s level, for the metals too. A shift with the hole comes from the cost in total energy of taking an electron from one atom's O 1s, In 3d, Ga 2p or Zn 2p shell and out of the cell, while the valence electrons relax, without spin, and the atoms and the other core electrons are held. That cost less the 1s level's depth is set against its mean over eight O, or two atoms of that metal, drawn at random from the perfect cell, and the difference is added to the initial-state shift. A defect's cell is aligned with the perfect one on the levels of the half of the atoms that lie furthest from the defect. The atoms described are any hydroxyl's O, the nearest metal to any H on metal and, where electrons are trapped, the nearby metal or pair of metals whose spheres gain most s electrons in r²SCAN. Beside an H, those must also match the metals that hold the electrons in our DFT code. If that leaves no O or no metal, the most changed one is added, which is that within 4 Å whose 1s level the defect moves most, up or down. In, Ga and Zn count as bonded to O within 2.65, 2.35 and 2.5 Å, and to H within 2.45, 2.2 and 2.25, and H to O within 1.3.", "film's_making": "The film is modelled by 8 cubic, periodic and stoichiometric cells of 168 atoms, with no surface and no hydrogen of their own. A learned potential cooled each from a melt, at 3 K/ps from 1,900 to 700 K, at no pressure. r²SCAN relaxed the cells to zero pressure, though a cube keeps a shear stress of about 1 GPa, and aged them: it put a vacancy (neutral, and +2) or a proton at each O, or a hydride beside each metal atom, relaxed, undid that and relaxed again, and kept any form that was over 0.04 eV lower with no O–O or metal–metal bond. A wider search can still find lower ones. A sputtered or ALD film isn't made so, and its structure may differ.", "known_errors": "An initial-state shift can have the wrong sign beside a defect: in our first 450 or so defects, r²SCAN's hole added 0.4 to 1.0 eV at a hydroxyl, and took 0.3 to 1.0 eV from a metal with trapped electrons, 0.2 ± 0.1 from a hydride's metal and 0.1 ± 0.2 from an O beside a vacancy. Beside a charged defect that was alone, with no free carriers, the shifts would be roughly 0.2 eV higher for each positive charge and lower for each negative one, which can be 100% of them, and that isn't added. The few drawn atoms leave the zero of the shifts with a hole unsure by about 0.04 eV, or 8% of a shift of 0.5 eV. In five defects' cells, a cutoff of 600 eV or four k-points moved r²SCAN's shifts by at most 0.01 eV, or 2% of their mean size. Between gases, such shifts were within about 5% of those of PySCF with all electrons, though each metal had only two or three gases. No larger cell was tried, and no second code has repeated a film.", "lab_check": "Against hydroxyls' measured O 1s shifts in eight crystalline hydroxides and oxyhydroxides, r²SCAN's were 14% (0.16 eV) off on average, mostly too small, which passes our bar of 25%. LAK's and HSE06's were 12% off. In amorphous InGaZnO₄, ZnGa₂O₄ and ZnAl₂O₄, seven separations of O 1s from a metal's line, less the same in that metal's own oxide, were 92% (0.23 eV) off in r²SCAN, which misses that bar, though the sources themselves scatter by 0.1 to 0.3 eV. The shifts of metal–metal bonds in GaSe and InSe had the right sign and were 33% too small, but are too few for a test. No shift at a vacancy or a hydride was checked.", "series": "XPS shifts: added H atoms in amorphous InGaZnO₄ (cooled at 3 K/ps)", "cell": {"name": "cell 1, site 100, from a later search", "atoms_with_no_defect": "In24 Ga24 Zn24 O96", "side_Å": 12.86, "film's_density_g/cm³": 5.88}, "charge": "+1", "hydrogen_is": "a hydroxyl", "atoms_within_4_Å_of_the_defect_or_described_below,_by_their_numbers_in_this_cell,_xyz_in_Å": "H 168: 0.00 0.00 0.00; O 81: 0.74 -0.62 0.10; O 126: -1.51 1.41 0.75; Ga 24: 1.92 -0.64 -1.44; In 8: -0.12 -2.09 1.63; O 154: -2.06 -1.57 1.15; O 165: 1.53 1.94 1.46; Ga 34: -0.22 2.54 1.43; O 132: 0.57 -1.32 -2.70; O 134: -2.37 -0.06 -1.94; O 116: 1.89 1.22 -2.09; In 16: 2.37 0.17 1.99; Zn 54: -0.72 0.17 -3.06; O 83: 0.77 -0.56 3.07; O 127: 3.31 0.18 -0.11; O 103: -0.87 2.15 -2.41; In 14: -2.55 1.91 -1.11; In 20: 0.83 3.18 -1.61; In 3: -3.44 -1.29 -0.53; O 85: -0.27 -3.63 -0.70; O 99: 1.62 -3.11 1.32; Ga 25: -3.14 1.28 1.69; Zn 56: -0.52 -2.96 -2.47; O 105: 0.16 3.90 0.25", "atoms": [{"line": "O 1s of atom 81", "is": "a hydroxyl's O", "neighbours_(and_how_many_O_each_metal_has)": "Ga at 1.94 Å (5 O), In at 2.29 Å (6 O), In at 2.62 Å (6 O); H at 0.972 Å", "from_the_defect_Å": 0.97, "in_the_perfect_film": "Ga at 1.83 Å (5 O), In at 2.11 Å (5 O), In at 2.20 Å (6 O)", "moved_from_there_Å": 0.39, "initial-state_shift_in_r²SCAN_eV": 0.63, "of_which_the_change_from_the_perfect_film_eV": 1.49, "shift_with_the_hole_eV": {"r²SCAN": 1.38, "LAK": 1.52, "HSE06": 1.4}}, {"line": "In 3d of atom 16", "is": "the most changed metal within 4 Å", "neighbours": "O at 2.04, 2.07, 2.10, 2.24, 2.30 and 2.62 Å; nearest metal Ga at 2.95 Å", "from_the_defect_Å": 3.1, "in_the_perfect_film": "O at 2.04, 2.09, 2.13, 2.20, 2.27 and 2.37 Å; nearest metal Ga at 2.94 Å", "moved_from_there_Å": 0.16, "initial-state_shift_in_r²SCAN_eV": 0.12, "of_which_the_change_from_the_perfect_film_eV": 0.52, "shift_with_the_hole_eV": {"r²SCAN": 0.11, "LAK": 0.11, "HSE06": 0.11}}], "other_atoms_within_4_Å": {"columns": "the atom (and its neighbours), its distance from the defect in Å, its initial-state shift in r²SCAN, and the change in that from the perfect film, in eV", "rows": ["O 126 (InGa2) 2.20 0.28 0.23", "Ga 24 (5 O) 2.48 0.46 0.38", "In 8 (6 O, was 5 O) 2.65 -0.25 0.26", "O 154 (In3) 2.83 -0.48 0.07", "O 165 (In2Ga) 2.87 0.24 0.17", "Ga 34 (4 O) 2.92 -0.01 0.15", "O 132 (InGaZn2) 3.06 0.16 0.00", "O 134 (In3Zn) 3.06 -0.07 0.04", "O 116 (InGa2Zn) 3.07 0.44 0.05", "Zn 54 (5 O) 3.15 -0.13 0.03", "O 83 (In3Zn) 3.22 0.06 0.22", "O 127 (InGa2Zn) 3.32 0.31 0.38", "O 103 (In2Zn2) 3.35 0.15 0.02", "In 14 (6 O) 3.37 -0.25 0.02", "In 20 (5 O) 3.66 0.71 0.13", "In 3 (6 O) 3.71 0.01 0.03", "O 85 (GaZn2) 3.71 -0.39 -0.11", "O 99 (InZn2) 3.75 -0.87 0.05", "Ga 25 (4 O) 3.79 0.04 0.13", "Zn 56 (4 O) 3.89 -0.24 -0.06", "O 105 (InGaZn) 3.92 0.34 0.18"]}, "initial-state_shifts_in_r²SCAN_of_the_cell's_95_O_other_than_a_hydroxyl's": {"mean_change_from_the_perfect_film_of_the_12_within_4_Å_eV": 0.11, "greatest_eV": {"here": 0.83, "at_the_same_sites_in_the_perfect_film": 0.87}, "number_over_+0.8_eV": {"here": 1, "at_the_same_sites_in_the_perfect_film": 1}}, "rough_addition_to_the_shifts_beside_the_defect_if_it_were_alone,_with_no_background_or_free_carriers,_as_a_point_charge_in_the_film's_calculated_static_permittivity_eV": 0.2, "mean_seconds_for_one_hole_on_16_vCPUs,_with_the_last_two_starting_from_r²SCAN's_orbitals": {"the start in PBEsol": 323, "r²SCAN": 547, "LAK": 633, "HSE06": 3534}, "run_times": ["r²SCAN ground state, with core levels and field gradients, in VASP, 2 runs (168 to 169 atoms): 471 to 715 s each on 16 vCPUs (Intel Xeon).", "single points with a core hole in r²SCAN, then LAK, then HSE06, in VASP, 2 runs (169 atoms): 4,883 to 5,196 s each on 16 vCPUs (AMD EPYC).", "LAK ground state, with core levels and field gradients, in VASP (169 atoms): 969 s on 16 vCPUs (AMD EPYC).", "HSE06 ground state, with core levels and field gradients, in VASP (169 atoms): 2,998 s on 16 vCPUs (AMD EPYC)."]}